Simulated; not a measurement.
{"series": "the step X–H + NH₃ → X–NH₂ + H₂ (X is the site's own atom), at the dangling bonds in a stack of SiO₂ on the polar faces of 4H-SiC", "what_changes": "the site", "about": "These values are gathered from the members' own records, and the series may have further members that aren't given here. A pair of members is compared in the methods that have both. The methods disagree on it if two put it in opposite orders, each by more than any stated margin, and it's otherwise too close to tell if one is within that margin. Signs are counted likewise. A percentage is null where the mean size is within the margin. Agreement between methods doesn't show that they're right.", "quantities": [{"quantity": "the barrier from the start, in eV", "methods_and_checks": ["Plane-wave PAW DFT, with waves that fade out about a cutoff of 510 eV and end at 561, the one k-point (¼, ¼, ¼) and 0.01 eV of Gaussian smearing. A learned potential proposed each route, and r²SCAN and HSE06 each relaxed its ends and its elastic band, unless a member's note says otherwise. The other hybrids are single points on HSE06's path, and the other functionals on r²SCAN's. Each member has its own lowest route, so the partner atoms can differ, as well as what the series changes. A route has a start and an end. Each is this route's own local minimum, with the reactants or the products side by side, and their lowest form can lie well under it. Against 10 measured activation energies of H₂'s reaction with dangling bonds and of the H's loss, with zero-point terms, HSE06 was 0.35 eV off on average (16% of their size). That missed our marks, but beat predicting no change between like cases. The others' mean misses were: HISS 0.36 eV (17%), r²SCAN 0.39 eV (18%). At the Si and Ge of a channel, its barriers counted from H₂ in the gas were on average 0.33 eV too low (21%), and its energies to free an H atom 0.48 eV too high (18%). Some of the measured barriers count from H₂ dissolved in the oxide, which could move that first error by 0.1 eV (6%) either way. Those are all in Si, SiGe, SiC or SiO₂, and no other material's, passivant's or step's energy was checked."], "members": [{"member": "a dangling bond on C, backed by three Si, at H187, 0.8 Å into the 4H-SiC from interface 2, the C face, (000-1), of 4H-SiC under SiO₂", "note": "In HSE06 the program warned that an end may lie above its minimum, which would make the barrier from it too low.", "HSE06": 4.89, "HISS": 5.23, "r²SCAN": 4.81, "r²SCAN+rVV10": 4.76, "RPBE": 4.68}, {"member": "a dangling bond on Si, backed by three C, at H183, 0.8 Å into the 4H-SiC from interface 1, the Si face, (0001), of 4H-SiC under SiO₂", "note": "In HSE06 the step between the relaxed ends differs from its name, as Si207–N284 also breaks and Si220–N284 also forms. In HSE06 the path passes a well of at least 0.35 eV, so it is more than one step, and only one of its tops was climbed. In r²SCAN the step between the relaxed ends differs from its name, as Si220–N284 also forms. In r²SCAN the top still has the start's bonds unstretched. They change between other images, where a top of their own wasn't climbed, and could be higher. The two paths differ in whether Si207–N284 changes, so some of the functionals' spread may come from that.", "HSE06": 1.83, "HISS": 1.87, "r²SCAN": 1.85, "r²SCAN+rVV10": 1.82, "RPBE": 1.88}, {"member": "a dangling bond on Si, backed by three O, at H189, 4.6 Å into the amorphous SiO₂ from interface 1, the Si face, (0001), of 4H-SiC under SiO₂", "note": "In HSE06 and r²SCAN the program warned that an end may lie above its minimum, which would make the barrier from it too low. In HSE06 the path passes a well of at least 0.22 eV, so it is more than one step, and only one of its tops was climbed. In HSE06 the path dips at least 0.22 eV under its start on that side of the top, so the barrier from that dip is higher. In r²SCAN the path dips at least 0.15 eV under its start on that side of the top, so the barrier from that dip is higher.", "HSE06": 1.95, "HISS": 2.12, "r²SCAN": 1.87, "r²SCAN+rVV10": 1.85, "RPBE": 1.83}], "agreement": {"margin": 0.05, "all methods": {"on_each_member's_sign": {"agree": 3, "disagree": 0}, "on_each_pair's_order": {"agree": 2, "disagree": 0, "too_close_to_tell": 1}}, "HISS against HSE06": {"on_each_member's_sign": {"agree": 3, "disagree": 0}, "on_each_pair's_order": {"agree": 3, "disagree": 0}, "mean_difference": 0.183, "mean_absolute_difference_as_percent_of_the_mean_size": 6.3, "mean_absolute_difference_in_changes_between_members_as_percent_of_their_mean_size": 9.8}, "r²SCAN against HSE06": {"on_each_member's_sign": {"agree": 3, "disagree": 0}, "on_each_pair's_order": {"agree": 2, "disagree": 0, "too_close_to_tell": 1}, "mean_difference": -0.0467, "mean_absolute_difference_as_percent_of_the_mean_size": 2.1, "mean_absolute_difference_in_changes_between_members_as_percent_of_their_mean_size": 3.3}, "r²SCAN+rVV10 against HSE06": {"on_each_member's_sign": {"agree": 3, "disagree": 0}, "on_each_pair's_order": {"agree": 2, "disagree": 0, "too_close_to_tell": 1}, "mean_difference": -0.08, "mean_absolute_difference_as_percent_of_the_mean_size": 2.8, "mean_absolute_difference_in_changes_between_members_as_percent_of_their_mean_size": 3.9}, "RPBE against HSE06": {"on_each_member's_sign": {"agree": 3, "disagree": 0}, "on_each_pair's_order": {"agree": 2, "disagree": 0, "too_close_to_tell": 1}, "mean_difference": -0.0933, "mean_absolute_difference_as_percent_of_the_mean_size": 4.4, "mean_absolute_difference_in_changes_between_members_as_percent_of_their_mean_size": 8.5}}}, {"quantity": "the reverse barrier, in eV", "methods_and_checks": ["Plane-wave PAW DFT, with waves that fade out about a cutoff of 510 eV and end at 561, the one k-point (¼, ¼, ¼) and 0.01 eV of Gaussian smearing. A learned potential proposed each route, and r²SCAN and HSE06 each relaxed its ends and its elastic band, unless a member's note says otherwise. The other hybrids are single points on HSE06's path, and the other functionals on r²SCAN's. Each member has its own lowest route, so the partner atoms can differ, as well as what the series changes. A route has a start and an end. Each is this route's own local minimum, with the reactants or the products side by side, and their lowest form can lie well under it. Against 10 measured activation energies of H₂'s reaction with dangling bonds and of the H's loss, with zero-point terms, HSE06 was 0.35 eV off on average (16% of their size). That missed our marks, but beat predicting no change between like cases. The others' mean misses were: HISS 0.36 eV (17%), r²SCAN 0.39 eV (18%). At the Si and Ge of a channel, its barriers counted from H₂ in the gas were on average 0.33 eV too low (21%), and its energies to free an H atom 0.48 eV too high (18%). Some of the measured barriers count from H₂ dissolved in the oxide, which could move that first error by 0.1 eV (6%) either way. Those are all in Si, SiGe, SiC or SiO₂, and no other material's, passivant's or step's energy was checked."], "members": [{"member": "a dangling bond on C, backed by three Si, at H187, 0.8 Å into the 4H-SiC from interface 2, the C face, (000-1), of 4H-SiC under SiO₂", "note": "In HSE06 the program warned that an end may lie above its minimum, which would make the barrier from it too low.", "HSE06": 3.2, "HISS": 3.47, "r²SCAN": 3.1, "r²SCAN+rVV10": 3.09, "RPBE": 3.06}, {"member": "a dangling bond on Si, backed by three C, at H183, 0.8 Å into the 4H-SiC from interface 1, the Si face, (0001), of 4H-SiC under SiO₂", "note": "In HSE06 the step between the relaxed ends differs from its name, as Si207–N284 also breaks and Si220–N284 also forms. In HSE06 the path passes a well of at least 0.35 eV, so it is more than one step, and only one of its tops was climbed. In r²SCAN the step between the relaxed ends differs from its name, as Si220–N284 also forms. In r²SCAN the top still has the start's bonds unstretched. They change between other images, where a top of their own wasn't climbed, and could be higher. The two paths differ in whether Si207–N284 changes, so some of the functionals' spread may come from that.", "HSE06": 1.65, "HISS": 1.63, "r²SCAN": 1.72, "r²SCAN+rVV10": 1.72, "RPBE": 1.83}, {"member": "a dangling bond on Si, backed by three O, at H189, 4.6 Å into the amorphous SiO₂ from interface 1, the Si face, (0001), of 4H-SiC under SiO₂", "note": "In HSE06 and r²SCAN the program warned that an end may lie above its minimum, which would make the barrier from it too low. In HSE06 the path passes a well of at least 0.22 eV, so it is more than one step, and only one of its tops was climbed. In HSE06 the path dips at least 0.22 eV under its start on that side of the top, so the barrier from that dip is higher. In r²SCAN the path dips at least 0.15 eV under its start on that side of the top, so the barrier from that dip is higher.", "HSE06": 2.38, "HISS": 2.56, "r²SCAN": 2.37, "r²SCAN+rVV10": 2.36, "RPBE": 2.33}], "agreement": {"margin": 0.05, "all methods": {"on_each_member's_sign": {"agree": 3, "disagree": 0}, "on_each_pair's_order": {"agree": 3, "disagree": 0}}, "HISS against HSE06": {"on_each_member's_sign": {"agree": 3, "disagree": 0}, "on_each_pair's_order": {"agree": 3, "disagree": 0}, "mean_difference": 0.143, "mean_absolute_difference_as_percent_of_the_mean_size": 6.5, "mean_absolute_difference_in_changes_between_members_as_percent_of_their_mean_size": 18.7}, "r²SCAN against HSE06": {"on_each_member's_sign": {"agree": 3, "disagree": 0}, "on_each_pair's_order": {"agree": 3, "disagree": 0}, "mean_difference": -0.0133, "mean_absolute_difference_as_percent_of_the_mean_size": 2.5, "mean_absolute_difference_in_changes_between_members_as_percent_of_their_mean_size": 11.0}, "r²SCAN+rVV10 against HSE06": {"on_each_member's_sign": {"agree": 3, "disagree": 0}, "on_each_pair's_order": {"agree": 3, "disagree": 0}, "mean_difference": -0.02, "mean_absolute_difference_as_percent_of_the_mean_size": 2.8, "mean_absolute_difference_in_changes_between_members_as_percent_of_their_mean_size": 11.6}, "RPBE against HSE06": {"on_each_member's_sign": {"agree": 3, "disagree": 0}, "on_each_pair's_order": {"agree": 3, "disagree": 0}, "mean_difference": -0.00333, "mean_absolute_difference_as_percent_of_the_mean_size": 5.1, "mean_absolute_difference_in_changes_between_members_as_percent_of_their_mean_size": 20.6}}}, {"quantity": "the reaction energy, in eV", "methods_and_checks": ["Plane-wave PAW DFT, with waves that fade out about a cutoff of 510 eV and end at 561, the one k-point (¼, ¼, ¼) and 0.01 eV of Gaussian smearing. A learned potential proposed each route, and r²SCAN and HSE06 each relaxed its ends and its elastic band, unless a member's note says otherwise. The other hybrids are single points on HSE06's path, and the other functionals on r²SCAN's. Each member has its own lowest route, so the partner atoms can differ, as well as what the series changes. A route has a start and an end. Each is this route's own local minimum, with the reactants or the products side by side, and their lowest form can lie well under it. Against 10 measured activation energies of H₂'s reaction with dangling bonds and of the H's loss, with zero-point terms, HSE06 was 0.35 eV off on average (16% of their size). That missed our marks, but beat predicting no change between like cases. The others' mean misses were: HISS 0.36 eV (17%), r²SCAN 0.39 eV (18%). At the Si and Ge of a channel, its barriers counted from H₂ in the gas were on average 0.33 eV too low (21%), and its energies to free an H atom 0.48 eV too high (18%). Some of the measured barriers count from H₂ dissolved in the oxide, which could move that first error by 0.1 eV (6%) either way. Those are all in Si, SiGe, SiC or SiO₂, and no other material's, passivant's or step's energy was checked."], "members": [{"member": "a dangling bond on C, backed by three Si, at H187, 0.8 Å into the 4H-SiC from interface 2, the C face, (000-1), of 4H-SiC under SiO₂", "note": "In HSE06 the program warned that an end may lie above its minimum, which would make the barrier from it too low.", "HSE06": 1.69, "HISS": 1.76, "r²SCAN": 1.71, "r²SCAN+rVV10": 1.67, "RPBE": 1.62}, {"member": "a dangling bond on Si, backed by three C, at H183, 0.8 Å into the 4H-SiC from interface 1, the Si face, (0001), of 4H-SiC under SiO₂", "note": "In HSE06 the step between the relaxed ends differs from its name, as Si207–N284 also breaks and Si220–N284 also forms. In HSE06 the path passes a well of at least 0.35 eV, so it is more than one step, and only one of its tops was climbed. In r²SCAN the step between the relaxed ends differs from its name, as Si220–N284 also forms. In r²SCAN the top still has the start's bonds unstretched. They change between other images, where a top of their own wasn't climbed, and could be higher. The two paths differ in whether Si207–N284 changes, so some of the functionals' spread may come from that.", "HSE06": 0.18, "HISS": 0.23, "r²SCAN": 0.13, "r²SCAN+rVV10": 0.1, "RPBE": 0.06}, {"member": "a dangling bond on Si, backed by three O, at H189, 4.6 Å into the amorphous SiO₂ from interface 1, the Si face, (0001), of 4H-SiC under SiO₂", "note": "In HSE06 and r²SCAN the program warned that an end may lie above its minimum, which would make the barrier from it too low. In HSE06 the path passes a well of at least 0.22 eV, so it is more than one step, and only one of its tops was climbed. In HSE06 the path dips at least 0.22 eV under its start on that side of the top, so the barrier from that dip is higher. In r²SCAN the path dips at least 0.15 eV under its start on that side of the top, so the barrier from that dip is higher.", "HSE06": -0.43, "HISS": -0.44, "r²SCAN": -0.49, "r²SCAN+rVV10": -0.5, "RPBE": -0.5}], "agreement": {"margin": 0.05, "all methods": {"on_each_member's_sign": {"agree": 3, "disagree": 0}, "on_each_pair's_order": {"agree": 3, "disagree": 0}}, "HISS against HSE06": {"on_each_member's_sign": {"agree": 3, "disagree": 0}, "on_each_pair's_order": {"agree": 3, "disagree": 0}, "mean_difference": 0.0367, "mean_absolute_difference_as_percent_of_the_mean_size": 5.7, "mean_absolute_difference_in_changes_between_members_as_percent_of_their_mean_size": 3.8}, "r²SCAN against HSE06": {"on_each_member's_sign": {"agree": 3, "disagree": 0}, "on_each_pair's_order": {"agree": 3, "disagree": 0}, "mean_difference": -0.03, "mean_absolute_difference_as_percent_of_the_mean_size": 5.7, "mean_absolute_difference_in_changes_between_members_as_percent_of_their_mean_size": 3.8}, "r²SCAN+rVV10 against HSE06": {"on_each_member's_sign": {"agree": 3, "disagree": 0}, "on_each_pair's_order": {"agree": 3, "disagree": 0}, "mean_difference": -0.0567, "mean_absolute_difference_as_percent_of_the_mean_size": 7.4, "mean_absolute_difference_in_changes_between_members_as_percent_of_their_mean_size": 2.8}, "RPBE against HSE06": {"on_each_member's_sign": {"agree": 3, "disagree": 0}, "on_each_pair's_order": {"agree": 3, "disagree": 0}, "mean_difference": -0.0867, "mean_absolute_difference_as_percent_of_the_mean_size": 11.3, "mean_absolute_difference_in_changes_between_members_as_percent_of_their_mean_size": 2.4}}}, {"quantity": "the top's height over the separated reactants, with the site neutral, any molecule in the gas and any carrier at the band edge of 4H-SiC, in eV", "methods_and_checks": ["Plane-wave PAW DFT, with waves that fade out about a cutoff of 510 eV and end at 561, the one k-point (¼, ¼, ¼) and 0.01 eV of Gaussian smearing. A learned potential proposed each route, and r²SCAN and HSE06 each relaxed its ends and its elastic band, unless a member's note says otherwise. The other hybrids are single points on HSE06's path, and the other functionals on r²SCAN's. Each member has its own lowest route, so the partner atoms can differ, as well as what the series changes. A route has a start and an end. Each is this route's own local minimum, with the reactants or the products side by side, and their lowest form can lie well under it. Against 10 measured activation energies of H₂'s reaction with dangling bonds and of the H's loss, with zero-point terms, HSE06 was 0.35 eV off on average (16% of their size). That missed our marks, but beat predicting no change between like cases. The others' mean misses were: HISS 0.36 eV (17%), r²SCAN 0.39 eV (18%). At the Si and Ge of a channel, its barriers counted from H₂ in the gas were on average 0.33 eV too low (21%), and its energies to free an H atom 0.48 eV too high (18%). Some of the measured barriers count from H₂ dissolved in the oxide, which could move that first error by 0.1 eV (6%) either way. Those are all in Si, SiGe, SiC or SiO₂, and no other material's, passivant's or step's energy was checked."], "members": [{"member": "a dangling bond on C, backed by three Si, at H187, 0.8 Å into the 4H-SiC from interface 2, the C face, (000-1), of 4H-SiC under SiO₂", "note": "In HSE06 the program warned that an end may lie above its minimum, which would make the barrier from it too low.", "HSE06": 5.31, "HISS": 5.53, "r²SCAN": 4.97, "r²SCAN+rVV10": 4.65, "RPBE": 5.69}, {"member": "a dangling bond on Si, backed by three C, at H183, 0.8 Å into the 4H-SiC from interface 1, the Si face, (0001), of 4H-SiC under SiO₂", "note": "In HSE06 the step between the relaxed ends differs from its name, as Si207–N284 also breaks and Si220–N284 also forms. In HSE06 the path passes a well of at least 0.35 eV, so it is more than one step, and only one of its tops was climbed. In r²SCAN the step between the relaxed ends differs from its name, as Si220–N284 also forms. In r²SCAN the top still has the start's bonds unstretched. They change between other images, where a top of their own wasn't climbed, and could be higher. The two paths differ in whether Si207–N284 changes, so some of the functionals' spread may come from that.", "HSE06": 2.32, "HISS": 2.31, "r²SCAN": 2.11, "r²SCAN+rVV10": 1.8, "RPBE": 2.92}, {"member": "a dangling bond on Si, backed by three O, at H189, 4.6 Å into the amorphous SiO₂ from interface 1, the Si face, (0001), of 4H-SiC under SiO₂", "note": "In HSE06 and r²SCAN the program warned that an end may lie above its minimum, which would make the barrier from it too low. In HSE06 the path passes a well of at least 0.22 eV, so it is more than one step, and only one of its tops was climbed. In HSE06 the path dips at least 0.22 eV under its start on that side of the top, so the barrier from that dip is higher. In r²SCAN the path dips at least 0.15 eV under its start on that side of the top, so the barrier from that dip is higher.", "HSE06": 2.14, "HISS": 2.23, "r²SCAN": 1.87, "r²SCAN+rVV10": 1.61, "RPBE": 2.46}], "agreement": {"margin": 0.05, "all methods": {"on_each_member's_sign": {"agree": 3, "disagree": 0}, "on_each_pair's_order": {"agree": 3, "disagree": 0}}, "HISS against HSE06": {"on_each_member's_sign": {"agree": 3, "disagree": 0}, "on_each_pair's_order": {"agree": 3, "disagree": 0}, "mean_difference": 0.1, "mean_absolute_difference_as_percent_of_the_mean_size": 3.3, "mean_absolute_difference_in_changes_between_members_as_percent_of_their_mean_size": 7.3}, "r²SCAN against HSE06": {"on_each_member's_sign": {"agree": 3, "disagree": 0}, "on_each_pair's_order": {"agree": 3, "disagree": 0}, "mean_difference": -0.273, "mean_absolute_difference_as_percent_of_the_mean_size": 8.4, "mean_absolute_difference_in_changes_between_members_as_percent_of_their_mean_size": 4.1}, "r²SCAN+rVV10 against HSE06": {"on_each_member's_sign": {"agree": 3, "disagree": 0}, "on_each_pair's_order": {"agree": 3, "disagree": 0}, "mean_difference": -0.57, "mean_absolute_difference_as_percent_of_the_mean_size": 17.5, "mean_absolute_difference_in_changes_between_members_as_percent_of_their_mean_size": 4.4}, "RPBE against HSE06": {"on_each_member's_sign": {"agree": 3, "disagree": 0}, "on_each_pair's_order": {"agree": 3, "disagree": 0}, "mean_difference": 0.433, "mean_absolute_difference_as_percent_of_the_mean_size": 13.3, "mean_absolute_difference_in_changes_between_members_as_percent_of_their_mean_size": 8.8}}}]}